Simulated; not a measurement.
{"material": "perovskite CaTiO₃ with 1 Ca for Ti and 1 O vacancy in 8 formula units, in the lowest arrangement found, stress-free", "wanted": "its permittivity, soft modes and gap, as a capacitor's dielectric", "series": ["perovskite CaTiO₃ with 1 M for Ti and 1 O vacancy in 8 formula units, in the lowest arrangement found, stress-free: M changes"], "method": "Plane-wave PAW DFT in VASP 6.6.1 (a patched build, r10), at 0 K and without spin, in a neutral periodic cell, Ca₉Ti₇O₂₃. It has a cutoff of 600 eV, mostly the GW potentials, a correction for Pulay stress, and 8 k-points, moved a quarter of a step off Γ. The learned potential PET-MAD relaxed all 3 distinct arrangements of the added and missing atoms. It then searched for distortions from 40 shaken starts, and PBEsol relaxed its lowest 3 minima and went on from the lowest. Each functional relaxed the atoms and the lattice itself, and went on downhill wherever a vibration at Γ was unstable, alone or with a strain, whose stiffness was taken from the learned potential. So only distortions with this cell's period were tried. PBEsol then relaxed the cell again from forms in which some or all of its oppositely polarised chains of octahedra were made parallel. None ended in another form of this phase that was clearly lower. Force constants are by central differences: along all 114 directions in PBEsol, and along the soft and polar ones (19 in r²SCAN+rVV10 and 22 in the LDA) in the others, with PBEsol's between the rest. Optical permittivities and Born charges are by perturbation theory, which VASP doesn't have for meta-GGAs. So each permittivity that is labelled r²SCAN+rVV10 has that functional's structure and forces, but PBEsol's optical part and Born charges on that structure. For fields of 1 MV/cm, the atoms are relaxed at fixed strain under the field's forces on their zero-field Born charges, with the symmetry that the field leaves. Gaps are on a finer mesh through Γ. A hybrid's is for the r²SCAN+rVV10 structure, as PBEsol's gap there plus the hybrid's change from it on a coarse mesh. The dielectric-dependent hybrid is PBE0 with its share of exact exchange set to 1 over PBEsol's mean optical permittivity there.", "definitions": "Permittivities are relative and at fixed strain, for one domain with classical ions at 0 K, and have no part from moving walls, hopping defects or carriers. a, b and c are the conventional axes of the ideal perovskite structure, as this cell deforms them. Where it shears them, values along a, b and c are along the three perpendicular directions that lie nearest to them. A mean is a third of the trace. A numerical range is for every force constant being 0.1 eV/Å² stiffer or softer, and a permittivity is given as over a value where a direction that carries a dipole is too flat to resolve. The permittivity between two fields is the change in electric displacement over the change in field, each applied to the relaxed cell. An axis's soft mode is the lowest transverse vibration that gives at least a tenth of the ions' permittivity along it, or else the one that gives most. Where several give about a tenth, a slight change in the forces can change which that is. A negative frequency is an imaginary one. A polar distortion is one that allows a polarisation which the ions on their ideal sites wouldn't, and may be only a dopant's off-centring. Shifts are from the nearest ideal sites, less the anions' mean shift. Their polarisation has no part from the electrons, and includes that of the atoms that move around a dopant or vacancy, which isn't ferroelectricity. Space groups hold within 0.012 Å, and coordinations are Hoppe's effective ones. A cell's framework is the bonds of the cations on Ti's sites, up to 1.3 times each one's mean length. The cell counts as its phase while it keeps most of the ideal framework's bonds, gains few others, and keeps roughly its shape, so it may be tilted, distorted, or rebuilt around a dopant.", "known_errors": ["Against measurements, where the first method is judged by marks that were set beforehand. In these checks alone, a cell with any polar distortion counts as having a 1/ε of 0, since none of the measured crystals is ferroelectric.", "1/ε of titanates and KTaO₃ at room temperature, in r²SCAN+rVV10, PBEsol and the LDA: 5 values are off by a mean 46%, 61% and 32%, or with signs −43%, −61% and −12% (mark 20%). That misses. Scored again afterwards, with each polar cell's own permittivity: 5 values are off by a mean 36%, 42% and 32%, or with signs −33%, −41% and −12%.", "1/ε of rutile, titanates and BaZrO₃ under 50 K, in r²SCAN+rVV10, PBEsol and the LDA: 6 values are off by a mean 32%, 49% and 31%, or with signs −27%, −49% and −2.7% (mark 20%). That misses.", "1/ε between undoped oxides or their axes, in r²SCAN+rVV10, PBEsol and the LDA: 20 changes are off by 23%, 24% and 26% of their mean size (mark 50%); the sign is right in 20, 20 and 20 of 20 (mark 80%). That passes. Scored again afterwards, with each polar cell's own permittivity: 20 changes are off by 24%, 26% and 26% of their mean size; the sign is right in 20, 19 and 20 of 20.", "1/ε with doping or alloying, in rutile, perovskites and MgO, where Al in rutile has only a sign, in r²SCAN+rVV10, PBEsol and the LDA: 7 changes are off by 132%, 122% and 136% of their mean size (mark 50%); the sign is right in 8, 5 and 7 of 10 (mark 80%). That misses. Scored again afterwards, with each polar cell's own permittivity: 7 changes are off by 62%, 72% and 63% of their mean size; the sign is right in 8, 6 and 7 of 10.", "Whether a crystal, alloy or strained film is ferroelectric when cold, in r²SCAN+rVV10, PBEsol and the LDA: it's right in 17, 15 and 17 of 19 (mark 80%). That passes.", "SrTiO₃'s permittivity between ±1 MV/cm at room temperature, from a fit that is probably extrapolated, and which of two directions in rutile a field lowers more, in r²SCAN+rVV10, PBEsol and the LDA: 1 value is off by 39%, 54% and 17%, or with signs 39%, 54% and 17% (mark 30%); the sign is right in 1, 1 and 1 of 1 (mark 100%). That misses.", "Undoped oxides' soft modes at room temperature, in r²SCAN+rVV10, PBEsol and the LDA: 11 values are off by a mean 17%, 27% and 15%, or with signs −14%, −27% and −9% (mark 15%). That misses.", "Undoped oxides' lattice constants at room temperature, in r²SCAN+rVV10, PBEsol and the LDA: 12 values are off by a mean 0.2%, 0.3% and 1.2%, or with signs −0.2%, −0.3% and −1.2% (mark 0.5%). That passes.", "Undoped oxides' optical permittivity, which for the first method is PBEsol's on its structure, in r²SCAN+rVV10, PBEsol and the LDA: 7 values are off by a mean 15%, 16% and 15%, or with signs 15%, 16% and 15% (mark 10%). That misses.", "Undoped oxides' gaps, mostly optical ones, in HSE06, the dielectric-dependent hybrid, r²SCAN+rVV10, PBEsol and the LDA: 18 values are off by a mean 8%, 6%, 29%, 42% and 40%, or with signs −2.6%, 3.0%, −29%, −42% and −40% (mark 10%); 11 changes are off by 38%, 20%, 38%, 48% and 43% of their mean size (mark 50%); the sign is right in 10, 11, 10, 9 and 10 of 11 (mark 80%). That passes.", "Undoped CaTiO₃'s permittivity in r²SCAN+rVV10 is about 290 to 590 along its axes, against a measured 170 at room temperature (quoted by Železný and others).", "A ferroelectric cell's permittivity is that of one frozen domain. So a dopant or strain that makes it more polar can lower it here, and yet raise it at room temperature, by bringing the Curie point nearer. No such permittivity has a check against measurements.", "A finer k-mesh moved a soft mode's force constant by up to 0.1 eV/Å² in rutile, anatase and SrTiO₃, which is about 3% of a permittivity of 100, and 30% of one of 1,000. Equivalent axes can differ by as much. Four cases were repeated whole on finer meshes, which moved their gaps by under 1%.", "In the first 63 repeats in Quantum ESPRESSO, with other potentials, PBEsol's 1/ε differed by a median 3%. Soft crystals differed more: KTaO₃'s permittivity was about 330 here and 2,500 there, and BaO's 109 and 75.", "A doped cell is one arrangement, and not an average over them. So the arrangement, and the cell's shape, can decide the sign of a change, and of a trend with the share.", "The learned potential slightly favours polar forms. Of the first 135 cells that were searched again from another seed, two ended lower, by 1 and 4 meV per formula unit. "], "doubts": ["Some of these results are doubtful; see the notes after them."], "static_permittivity_along_a_b_c": {"r²SCAN+rVV10": [78.4, 45.2, 128], "PBEsol": [78.2, 47.3, 147], "LDA": [64.2, 47.0, 93.2]}, "mean_static_permittivity": {"r²SCAN+rVV10": 84.0, "PBEsol": 90.7, "LDA": 68.2}, "optical_permittivity_along_a_b_c": {"PBEsol on the r²SCAN+rVV10 structure": [5.42, 5.33, 5.5], "PBEsol": [5.4, 5.3, 5.48], "LDA": [5.51, 5.43, 5.57]}, "along c (the most polarisable axis in PBEsol)": {"static_permittivity's_numerical_range": {"r²SCAN+rVV10": [118, 142], "PBEsol": [131, 169], "LDA": [88.0, 99.6]}, "permittivity_between_fields_of_±1_MV_per_cm": {"r²SCAN+rVV10": 125, "PBEsol": 135, "LDA": 100}, "polarisation_gained_in_each_field_uC_per_cm2": {"r²SCAN+rVV10": [13.18, 8.78], "PBEsol": [13.19, 10.54], "LDA": [10.1, 7.44]}, "energy_stored_in_each_field_J_per_cm3": {"r²SCAN+rVV10": [6.57, 3.86], "PBEsol": [5.79, 4.44], "LDA": [5.3, 3.54]}}, "soft_mode_along_a_b_c_per_cm": {"r²SCAN+rVV10": [100, 65, 80], "PBEsol": [99, 195, 58], "LDA": [150, 63, 95]}, "its_share_of_the_ions'_permittivity": {"r²SCAN+rVV10": [0.28, 0.09, 0.24], "PBEsol": [0.2, 0.09, 0.2], "LDA": [0.16, 0.14, 0.31]}, "the_cell's_lowest_and_highest_optical_vibration_per_cm": {"PBEsol": [58, 841]}, "gap_eV": {"r²SCAN+rVV10": 2.67, "PBEsol": 2.32, "LDA": 2.22, "HSE06": 3.84, "dielectric-dependent hybrid": 3.99}, "dielectric-dependent_hybrid's_share_of_exact_exchange": 0.185, "space_group": {"r²SCAN+rVV10": "P1, with a polar distortion", "PBEsol": "P1, with a polar distortion", "LDA": "P1, with a polar distortion"}, "a_b_c_A": {"r²SCAN+rVV10": [3.872, 3.843, 3.839], "PBEsol": [3.864, 3.845, 3.833], "LDA": [3.821, 3.795, 3.798]}, "angles_deg": {"r²SCAN+rVV10": [91.4, 89.8, 90.2], "PBEsol": [91.5, 89.7, 90.2], "LDA": [91.5, 89.8, 90.1]}, "volume_per_formula_unit_A3": {"r²SCAN+rVV10": 57.11, "PBEsol": 56.92, "LDA": 55.06}, "mean_polar_shift_of_Ti_along_a_b_c_A": {"r²SCAN+rVV10": [-0.028, 0.067, -0.008], "PBEsol": [-0.027, 0.067, 0.0], "LDA": [-0.031, 0.06, -0.001]}, "polarisation_of_the_ions'_shifts_by_formal_charges_uC_per_cm2": {"r²SCAN+rVV10": 14.0, "PBEsol": 14.2, "LDA": 13.9}, "mean_angle_at_the_anions_that_join_octahedra_deg": {"r²SCAN+rVV10": 152.1, "PBEsol": 151.7, "LDA": 151.3}, "what_explains_them_in_r²SCAN+rVV10": {"by_element": {"Ca": {"mean_bond_A": 2.414, "shortest_bond_A": 2.158, "coordination": 6.8, "largest_shift_A": 0.41, "mean_PBEsol_born_charge_along_a_b_c_e": [2.48, 2.52, 2.48]}, "Ti": {"mean_bond_A": 1.937, "shortest_bond_A": 1.74, "coordination": 5.4, "largest_shift_A": 0.25, "mean_PBEsol_born_charge_along_a_b_c_e": [6.01, 5.68, 6.12]}, "O": {"largest_shift_A": 0.76, "mean_PBEsol_born_charge_along_a_b_c_e": [-2.8, -2.71, -2.83]}}, "framework's_bonds": {"ideal": 46, "lost": 0, "new": 0}, "cations_on_the_sites_beside_each_anion_vacancy": ["Ca Ti"], "valence_edge": {"over_the_mean_potential_at_the_oxygen_cores_eV": 121.97, "elements'_shares": {"O": 0.93}}, "conduction_edge": {"over_the_mean_potential_at_the_oxygen_cores_eV": 124.65, "elements'_shares": {"Ti": 0.93, "O": 0.05}}}, "changes": {"from": "perovskite CaTiO₃, stress-free", "1000 over the mean static permittivity": {"r²SCAN+rVV10": 9.9, "PBEsol": 10.8, "LDA": 9.5, "methods_agree_on_the_sign": "yes", "note": "In PBEsol this change is only an estimate, since a direction in the cell that it's compared with is too flat to resolve. With a force constant of 0.02 eV/Å² there, 1000 over that cell's permittivity is 0.2, but it could be from 0 to 0.9."}, "the permittivity between fields of ±1 MV/cm along the most polarisable axis": {"r²SCAN+rVV10": -66.0, "PBEsol": -73.0, "LDA": -49.0, "methods_agree_on_the_sign": "yes"}, "the gap, in eV": {"r²SCAN+rVV10": -0.17, "PBEsol": -0.11, "LDA": -0.2, "HSE06": -0.13, "dielectric-dependent hybrid": 0.13, "methods_agree_on_the_sign": "no"}}, "r²SCAN+rVV10_structure": {"cell_A": [[7.743, -0.012, 0.016], [-0.012, 7.686, -0.092], [0.016, -0.092, 7.678]], "fractional_positions": {"Ca": "0.9811 0.9635 0.0345; 0.9664 0.9879 0.5016; 0.0006 0.4760 0.0335; 0.9932 0.5115 0.5180; 0.5159 0.0472 0.0014; 0.5018 0.0182 0.4764; 0.4939 0.5210 0.9691; 0.5029 0.5300 0.4700; 0.2571 0.7695 0.7526", "Ti": "0.2434 0.2457 0.2558; 0.2589 0.2749 0.7381; 0.2464 0.7556 0.2467; 0.7491 0.2567 0.2570; 0.7588 0.2507 0.7558; 0.7400 0.7451 0.2414; 0.7429 0.7505 0.7483", "O": "0.2688 0.2737 0.9930; 0.9934 0.2107 0.2182; 0.2785 0.9897 0.1875; 0.2153 0.1715 0.5092; 0.9998 0.3076 0.7647; 0.2122 0.6764 0.0166; 0.0021 0.7808 0.2883; 0.2117 0.4778 0.3034; 0.3156 0.7845 0.4768; 0.9841 0.7588 0.6978; 0.3060 0.4906 0.6929; 0.7134 0.2992 0.0052; 0.4946 0.2636 0.2849; 0.7222 0.9947 0.2138; 0.7665 0.2123 0.5030; 0.4880 0.1889 0.7339; 0.7942 0.0190 0.8002; 0.8046 0.7068 0.0066; 0.5091 0.6924 0.2120; 0.7870 0.4956 0.2992; 0.7028 0.7912 0.5010; 0.5243 0.8034 0.8291; 0.7038 0.5066 0.7125"}}, "notes_on_the_results": {"doubts": ["In r²SCAN+rVV10, PBEsol and the LDA the cell is polar, so its permittivity may be a frozen ferroelectric's, and far from that at room temperature."]}, "run_times": ["a search with the learned potential PET-MAD, 3 runs (16 to 39 atoms): 34 to 272 s each on 16 vCPUs (AMD EPYC, Intel Xeon).", "PBEsol relaxation in VASP, 14 runs (39 atoms): 416 to 1,237 s each on 32 vCPUs (AMD EPYC, Intel Xeon).", "PBEsol forces on displaced atoms in VASP, 13 runs (39 atoms): 1,026 to 2,233 s each on 32 vCPUs (AMD EPYC, Intel Xeon).", "r²SCAN+rVV10 relaxation in VASP (39 atoms): 718 s on 32 vCPUs (AMD EPYC).", "PBEsol permittivity and Born charges by perturbation theory in VASP, 2 runs (39 atoms): 1,099 to 1,418 s each on 32 vCPUs (AMD EPYC).", "r²SCAN+rVV10 forces on displaced atoms in VASP, 7 runs (39 atoms): 770 to 1,601 s each on 32 vCPUs (AMD EPYC, Intel Xeon).", "r²SCAN+rVV10 relaxation under constant forces in VASP, 5 runs (39 atoms): 628 to 2,111 s each on 32 vCPUs (AMD EPYC).", "PBEsol relaxation under constant forces in VASP, 2 runs (39 atoms): 592 to 763 s each on 32 vCPUs (AMD EPYC, Intel Xeon).", "LDA relaxation in VASP (39 atoms): 636 s on 32 vCPUs (AMD EPYC).", "LDA forces on displaced atoms in VASP, 4 runs (39 atoms): 613 to 1,296 s each on 32 vCPUs (AMD EPYC).", "LDA permittivity and Born charges by perturbation theory in VASP (39 atoms): 794 s on 32 vCPUs (AMD EPYC).", "LDA relaxation under constant forces in VASP, 2 runs (39 atoms): 359 to 541 s each on 32 vCPUs (AMD EPYC).", "r²SCAN+rVV10 levels on a fine mesh in VASP (39 atoms): 1,192 s on 32 vCPUs (AMD EPYC).", "PBEsol levels on a fine mesh in VASP, 2 runs (39 atoms): 478 to 602 s each on 32 vCPUs (AMD EPYC).", "LDA levels on a fine mesh in VASP (39 atoms): 498 s on 32 vCPUs (AMD EPYC).", "HSE06 single point in VASP, 3 runs (16 to 39 atoms): 238 to 769 s each on 32 vCPUs (AMD EPYC, Intel Xeon).", "dielectric-dependent hybrid single point in VASP (39 atoms): 1,033 s on 32 vCPUs (Intel Xeon).", "PBEsol relaxation in VASP, 4 runs (16 to 20 atoms): 96 to 160 s each on 16 vCPUs (AMD EPYC, Intel Xeon).", "PBEsol forces on displaced atoms in VASP, 3 runs (16 to 20 atoms): 248 to 636 s each on 16 vCPUs (AMD EPYC).", "r²SCAN+rVV10 relaxation in VASP, 2 runs (16 to 20 atoms): 630 to 951 s each on 16 vCPUs (AMD EPYC).", "PBEsol permittivity and Born charges by perturbation theory in VASP, 2 runs (16 to 20 atoms): 528 to 872 s each on 16 vCPUs (AMD EPYC).", "r²SCAN+rVV10 forces on displaced atoms in VASP, 4 runs (16 to 20 atoms): 498 to 1,066 s each on 16 vCPUs (AMD EPYC, Intel Xeon).", "LDA relaxation in VASP, 2 runs (16 to 20 atoms): 141 to 184 s each on 16 vCPUs (AMD EPYC).", "LDA forces on displaced atoms in VASP, 3 runs (16 to 20 atoms): 131 to 623 s each on 16 vCPUs (AMD EPYC).", "PBEsol levels on a fine mesh in VASP, 2 runs (16 to 20 atoms): 107 to 185 s each on 16 vCPUs (AMD EPYC, Intel Xeon)."]}